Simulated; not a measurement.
{"formula": "Mg14NiBi", "space_group": "P-6m2", "property": "electric field gradients and quadrupole couplings", "method": {"name": "r²SCAN", "program": "our DFT code", "known_error": "In our tests on 74 crystals, 83 quadrupole couplings of various elements lay typically 10% from the measured ones, and within 25% four times in five, though small ones can be far off."}, "notes": ["The gradients are for atoms at rest. Vzz is the tensor's principal value of largest size. A coupling is the size of eQVzz/h, for the isotope's tabulated quadrupole moment Q (Stone, IAEA, INDC(NDS)-0833, 2021, and for Bi arXiv:2503.19488). A site's number counts its element's sites in the structure's order. The gradients are calculated with harder PAW data than usual, which can change the gradients at elements other than Bi by about a tenth.", "Spin–orbit coupling is left out, which can move the gradients at and beside Bi. In our tests it moved some heavy elements' by next to nothing, and Bi's in Bi₂Se₃ by over half.", "The gradient at Ni is less sure than the known error says. In our repeats of gradients over 0.3 × 10²¹ V/m² that passed our other checks, our DFT code's and VASP's sizes differed by over a quarter at 17 of 48 sites of Ni and 12 of 44 of Ir, against 4% of all others."], "caution": "Some of these results are doubtful; see the notes after them.", "values": {"sites": {"Mg1": {"Vzz_1e21_V_per_m2": 0.03}, "Mg2": {"Vzz_1e21_V_per_m2": 0.19, "asymmetry": 0.66, "isotope": "25Mg", "quadrupole_coupling_size_MHz": 0.926, "highest_NQR_line_MHz": 0.259}, "Mg3": {"Vzz_1e21_V_per_m2": 0.89, "asymmetry": 0.39, "isotope": "25Mg", "quadrupole_coupling_size_MHz": 4.3, "highest_NQR_line_MHz": 1.26}, "Mg4": {"Vzz_1e21_V_per_m2": 0.68, "asymmetry": 0.45, "isotope": "25Mg", "quadrupole_coupling_size_MHz": 3.29, "highest_NQR_line_MHz": 0.951}, "Ni": {"Vzz_1e21_V_per_m2": 0.8, "asymmetry": 0.0, "isotope": "61Ni", "quadrupole_coupling_size_MHz": 3.14, "highest_NQR_line_MHz": 1.57}, "Bi": {"Vzz_1e21_V_per_m2": 12.3, "asymmetry": 0.0, "Vzz_axis": "along c", "isotope": "209Bi", "quadrupole_coupling_size_MHz": 126, "highest_NQR_line_MHz": 21.0}}}, "structure": {"cell": {"a": 6.288, "c": 10.099}, "sites": [["Mg", "2g", 0, 0, 0.2527], ["Mg", "3j", 0.8368, 0.1632, 0], ["Mg", "3k", 0.832, 0.168, 0.5], ["Mg", "6n", 0.4965, 0.5035, 0.2316], ["Ni", "1c", "1/3", "2/3", 0], ["Bi", "1d", "1/3", "2/3", 0.5]], "relaxed_in": "r²SCAN", "starting_structure": "a calculated one from the Alexandria database"}, "ground_state": {"method": "r²SCAN", "program": "our DFT code", "energy_above_hull_meV_per_atom": 88, "magnetic_order": "none"}, "notes_on_the_results": {"notes": ["At Bi, a coarser mesh of k-points changes the gradient by 9%.", "By Löwdin's projections, Bi's p orbital along the axis of Vzz holds 1.54 electrons, and the two across it 1.57 each on average. These counts move charge from anions to cations, so they compare only between sites with like neighbours, and to about 0.03 electron. In our tests an imbalance of under 0.2 electron followed the gradient poorly.", "At Mg1, Mg2, Mg3, Mg4 and Ni, a coarser mesh of k-points may change the gradient by up to a quarter, or by 0.04 × 10²¹ V/m² where it is small.", "At Mg1 the asymmetry comes out as 0.00, and 25Mg's coupling and highest NQR line as 0.133 and 0.04 MHz. Only Vzz is given as a value, and it shows only that the gradient is near zero, since in a metal so small a one may be mostly the k-mesh's noise.", "The remaining notes are on the crystal's structure and ground state.", "Learned potentials relaxed some other structures of this formula and put them higher, and DFT didn't calculate them, so one may still be lower."]}, "run_times": {"this_property": ["Our DFT code, r²SCAN single point with electric field gradients (16 atoms, 700 k-points, 800 eV cutoff): 60 s on 16 vCPUs (Intel Xeon).", "Our DFT code, r²SCAN single point with electric field gradients (16 atoms, 320 k-points, 800 eV cutoff): 92 s on 4 vCPUs (Intel Xeon).", "Our DFT code, r²SCAN single point (16 atoms, 847 k-points): 22 s on 16 vCPUs (AMD EPYC).", "Together these used 28 vCPU-minutes."]}}